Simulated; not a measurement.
{"formula": "SrYSi4N7", "space_group": "P6_3mc", "property": "band gap under pressure", "method": {"name": "r²SCAN, from cells of slightly less and more volume with the shape and atoms relaxed, at 0 K", "program": "dft", "known_error": "In our tests of r²SCAN on nine mostly stiff crystals without moments, the gap's dE/d ln V was on average 1.0 eV from the measured one and its dE/dP 7 meV per GPa, though a soft crystal's error per GPa can be many times that."}, "notes": ["The remaining notes are on the crystal's structure and ground state.", "The gap in r²SCAN is typically 20 to 30% too narrow, by our tests."], "values": {"gap_slope_with_pressure_meV_per_GPa": 37.4, "gap_slope_with_log_volume_eV": -6.9, "least_direct_gap_slope_with_log_volume_eV": -6.67, "hydrostatic_bulk_modulus_GPa": 185}, "structure": {"cell": {"a": 6.017, "c": 9.812}, "sites": [["Sr", "2b", "1/3", "2/3", 0], ["Y", "2b", "1/3", "2/3", 0.3696], ["Si", "2a", 0, 0, 0.4463], ["Si", "6c", 0.1738, 0.8262, 0.6791], ["N", "2a", 0, 0, 0.2556], ["N", "6c", 0.1527, 0.8473, 0.5065], ["N", "6c", 0.4882, 0.5118, 0.7309]], "relaxed_in": "r²SCAN", "starting_structure": "a calculated one from the Materials Project"}, "ground_state": {"method": "r²SCAN", "program": "dft", "energy_above_hull_meV_per_atom": 0, "band_gap_eV": 3.43, "magnetic_order": "none"}, "notes_on_the_results": {"notes": ["With 2% less and more volume (steps of 0.02 in ln V), and the shape and atoms relaxed, the pressure changes by +3.85 and −3.53 GPa, which is a bulk modulus of 185 GPa. Each 1% of volume changes a by 0.34% and c by 0.32%.", "The r²SCAN gap changes by +138 meV when squeezed and by −138 meV when stretched, so dE/d ln V is −6.90 eV and dE/dP is 37.4 meV per GPa.", "The least direct gap changes by +133 meV when squeezed and by −134 meV when stretched, so its dE/d ln V is −6.67 eV and its dE/dP is 36.1 meV per GPa."]}, "run_times": {"this_property": ["r²SCAN relaxation in a fixed cell, 5 runs (26 atoms, 144 k-points): from 10 s (1 step) to 20 s (5 steps) on 16 vCPUs (AMD EPYC), summing to 74 s.", "r²SCAN single point with band energies, 3 runs (26 atoms, 48 k-points, bands at 34 k-points): 8 to 14 s each on 16 vCPUs (AMD EPYC), summing to 32 s.", "Together these used 28 vCPU-minutes."]}}